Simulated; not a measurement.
{"formula": "TlSrIO6", "space_group": "P312", "property": "Bader charges", "method": {"name": "r²SCAN, with Bader's analysis of the density", "program": "our DFT code", "known_error": "In our tests on over 100 crystals, our DFT code's and VASP's mean charges of an element differed by 0.01 e in the median, and by about 0.3 e at most, in perchlorates, where our DFT code's match a calculation with all the electrons."}, "notes": ["A Bader charge is not an oxidation state: in a salt it's usually smaller, and in an alloy it also counts how the atoms share the space.", "Our own script averages the atoms' charges, and gives any maximum of the density on a bond between two like atoms of a non-metal or metalloid to those atoms.", "The values leave out spin–orbit coupling.", "The remaining notes are on the crystal's structure and ground state.", "The gap in r²SCAN is typically 20 to 30% too narrow, by our tests."], "caution": "The crystal's structure or ground state is in some doubt; see the notes after the results.", "structure": {"cell": {"a": 5.529, "c": 5.213}, "sites": [["Tl", "1a", 0, 0, 0], ["Sr", "1d", "1/3", "2/3", 0.5], ["I", "1e", "2/3", "1/3", 0], ["O", "6l", 0.3821, 0.0592, 0.7906]], "relaxed_in": "r²SCAN", "starting_structure": "a calculated one from the Alexandria database"}, "values": {"mean_charges_e": {"Tl": 1.68, "Sr": 1.72, "I": 3.62, "O": -1.17}, "mean_basin_volumes_Å3": {"Tl": 16.3, "Sr": 18.2, "I": 8.5, "O": 15.8}}, "ground_state": {"method": "r²SCAN", "program": "our DFT code", "energy_above_hull_meV_per_atom": 8, "magnetic_order": "none"}, "notes_on_the_results": {"notes": ["The remaining notes are on the crystal's structure and ground state.", "The crystal lies 8 meV per atom above another structure of this formula, one built by analogy with a form of SrInIO₆, in space group P-31c."]}, "run_times": {"this_property": ["Our DFT code, r²SCAN single point with Bader charges (9 atoms, 7×7×7 k-mesh): 13 s on 4 vCPUs (AMD EPYC)."]}}